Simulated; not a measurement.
{"formula": "Mo3Sn", "space_group": "Pm-3n", "property": "optical response and colour of a metal", "method": {"name": "r²SCAN", "program": "dft", "known_error": "In our tests on 21 metals, its reflectance near 633 nm missed the measured one by 4 percentage points in the median, but by 19 to 28 in copper, TiN and AuAl₂, and in an earlier test by 38 in VN."}, "notes": ["The spectrum is that of independent particles, without local fields or spin–orbit coupling. The free electrons' damping isn't calculated, but taken as 0.1 eV. The transitions between bands are smeared by 0.1 eV, and their lifetimes, which would smooth peaks and dips, are left out.", "A reflectance is a flat surface's at normal incidence, and the colour is that of its mirror reflection in daylight. They and ε are means over polarisations. The film is free-standing and has that mean ε, and the sunlight is AM1.5G. The sphere is far smaller than the wavelength, and a value for a range is a mean over photon energy.", "The lowest plasmon is taken as the first energy at which ε₁ rises through zero with an ε₂ under 2, or under 5 if that zero is sharp. The strongest peak of energy loss can lie far higher. Over 8 eV ε₁ often grazes zero, so the plasmon can be many eV wide, and another zero could have counted. Its energy hasn't been tested against measurement.", "The remaining notes are on the crystal's structure and ground state.", "r²SCAN puts grey tin, the reference for Sn, about 0.1 eV per atom too far below white tin, the metal (against the real difference in Mehl et al., arXiv:2010.07168). So a metal's formation energy can be about 0.1 eV too high for each Sn atom, as our fit to measured intermetallics also finds, with a wide scatter. That changes its energy above the hull only where elemental Sn is a competing phase."], "values": {"unscreened_plasma_energy_of_free_electrons_eV": 5.39, "lowest_plasmon_eV": 21.28, "interband_onset_eV": null, "reflectance_percent": {"450 nm": 60, "550 nm": 62, "633 nm": 58, "650 nm": 58}, "permittivity_at_633_nm": {"ε1": 9.8, "ε2": 33}, "interband_ε2": {"0.5 eV": 62, "0.75 eV": 43, "1 eV": 26, "1.25 eV": 22, "1.5 eV": 29, "2 eV": 33, "3 eV": 22, "5 eV": 9.2}, "colour_CIELAB": {"L*": 82, "a*": -3, "b*": 1, "C*": 3}, "sunlight_absorbed_by_an_opaque_piece_percent": 39, "daylight_through_a_10_nm_film_percent": 11, "absorption_of_a_small_sphere_in_water_um2_per_um3": {"400 to 700 nm": 9.0, "700 to 1350 nm": 4.4}, "mean_interband_ε2_from_800_to_2500_nm": 34}, "structure": {"cell": {"a": 5.093}, "sites": [["Mo", "6c", 0.25, 0, 0.5], ["Sn", "2a", 0, 0, 0]], "relaxed_in": "r²SCAN", "starting_structure": "a calculated one from the Materials Project"}, "ground_state": {"method": "r²SCAN", "program": "dft", "energy_above_hull_meV_per_atom": 55, "magnetic_order": "none"}, "notes_on_the_results": {"notes": ["The mean ε₁ first rises through zero at 1.19 eV, but with an ε₂ of 23 that is too damped to count as a plasmon. The lowest zero that is sharp, or has little loss, is the plasmon at 21.28 eV.", "Up to 8 eV, the mean ε₂ of the transitions between bands has local peaks of 37 at 2.2 eV and 11 at 5.9 eV. It is already over 1 at 0.3 eV, the lowest energy that is looked at, so no onset is given. A clear window, in which it stays under 1 just above the plasmon, is looked for only where the plasmon lies under 5 eV.", "Between 0.5 and 5 eV, a small sphere of it in water absorbs with its most prominent peak at 1.20 eV, where its cross-section for each volume is 5.4 μm² per μm³ and ε is 0.70 + 23i. By 5 eV that cross-section has risen further, to 58. The sphere's plasmon needs ε₁ near −3.5 and a small ε₂."]}, "run_times": {"this_property": ["r²SCAN single point with independent-particle optics (8 atoms, 500 k-points, 70 empty bands): 3.7 min on 4 vCPUs (Intel Xeon)."]}}